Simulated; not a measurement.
{"formula": "YInSe2", "space_group": "R3m", "property": "second-order optical susceptibility", "method": {"name": "r²SCAN perturbation theory to third order, for the electrons at low frequency with the ions held, on the structure from r²SCAN+rVV10", "program": "The DFT code, with our own scripts for the figures over directions", "known_error": "In our tests on CdTe, ZnGeP₂, GaAs and ZnO, whose gaps in r²SCAN are under 1.5 eV, the largest entries were 1.2, 1.2, 1.35 and 3.2 times those measured with infrared light (ZnO's by Zu et al., arXiv:2304.14532), and a smaller entry was far rougher."}, "notes": ["The response has local fields but no excitons, and keeps r²SCAN's own gap, which is about 0.7 eV on its k-mesh, though a mesh can miss the band edges.", "d is half of χ⁽²⁾, in Voigt's notation with x along a and z along c. Symmetry, and Kleinman's at low frequency, gives the entries that aren't listed, and all change sign in the inverted crystal.", "A powder's d is Kurtz and Perry's root mean square over orientations, which ignores phase matching. The largest d is a size, without its sign."], "caution": "The crystal's structure or ground state is in some doubt; see the notes after the results.", "structure": {"cell": {"a": 4.089, "c": 23.401}, "sites": [["Y", "3a", 0, 0, 0], ["In", "3a", 0, 0, 0.1694], ["Se", "3a", 0, 0, 0.4019], ["Se", "3a", 0, 0, 0.5967]], "relaxed_in": "r²SCAN+rVV10", "starting_structure": "a calculated one from the Alexandria database"}, "values": {"powder_d_pm_per_V": 20.0, "largest_d_with_pump_and_harmonic_polarised_alike_pm_per_V": 29.0, "light_polarised_for_that_d": "at θ = 75° from z and φ = −30° from x", "d_pm_per_V": {"d22": 24.8, "d33": -18.3, "d31": 9.68}, "refractive_indices_for_light_polarised": {"across c": 2.877, "along c": 3.15}, "miller_ratio_pm_per_V": 0.042}, "ground_state": {"method": "r²SCAN+rVV10", "program": "dft", "energy_above_hull_meV_per_atom": 54, "magnetic_order": "none"}, "notes_on_the_results": {"notes": ["Miller's ratio is the powder's d over the cube of the mean linear susceptibility. The run bounds its own numerical error at 0.10 pm/V in an entry of d.", "The remaining notes are on the crystal's structure and ground state.", "Another structure of this formula, one built by analogy with a form of TlYSe₂, in space group R-3m, lies 20 meV per atom below the crystal.", "At its size, the gap in r²SCAN+rVV10 is typically 20 to 40% too narrow, by our tests, and can be under half the real one."]}, "run_times": {"this_property": ["r²SCAN DFPT Raman tensors and χ⁽²⁾ with their ground state (4 atoms, 6×6×6 k-mesh, 10×10×10 k-mesh for the density and further k-points of its own for the field's response): 85 s on 16 vCPUs (Intel Xeon)."]}}